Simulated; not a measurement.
{"formula": "Ca3NTe", "space_group": "Pm-3m", "property": "plasma frequency and Fermi velocity", "method": {"name": "r²SCAN", "program": "The DFT code and BoltzTraP2 26.3.1", "known_error": "In our tests on 28 metals, its plasma frequencies missed the measured ones by 13% in the median and were mostly too high, most of all in the magnets Fe and FeSn, at 1.7 and 2.6 times the measured."}, "notes": ["BoltzTraP2 interpolated the bands from 85 irreducible k-points. The sums over the Fermi surface are at 300 K, without spin–orbit coupling. The plasma frequency is Drude's, unscreened. All electrons are taken to have one mean free path λ, which isn't calculated. Correlations that make electrons heavier are left out.", "These are the figures of the magnetic order that is given, and can change much with that order."], "caution": "The crystal's structure or ground state is in some doubt; see the notes after the results.", "structure": {"cell": {"a": 4.847}, "sites": [["Ca", "3c", 0, 0.5, 0.5], ["N", "1b", 0.5, 0.5, 0.5], ["Te", "1a", 0, 0, 0]], "relaxed_in": "r²SCAN", "starting_structure": "a calculated one from the Alexandria database"}, "values": {"plasma_frequency_eV": 3.59, "rms_fermi_velocity_1e5_m_per_s": 6.03, "resistivity_times_mean_free_path_1e-16_ohm_m2": 23.4}, "ground_state": {"method": "r²SCAN", "program": "dft", "energy_above_hull_meV_per_atom": 115, "magnetic_order": "ferromagnetic", "kind_of_order_is_decided_in_this_method": false}, "notes_on_the_results": {"notes": ["The mean plasma frequency is 2.72 eV for the majority spin and 2.35 eV for the minority spin, which add in squares. In these sums the two spins have 0.16 and 0.15 states per eV and atom, with root-mean-square velocities of 6.40 and 5.63 × 10⁵ m/s. With one relaxation time, the current's spin polarisation is 14%, in favour of the majority spin.", "The remaining notes are on the crystal's structure and ground state.", "The magnetic order is undecided, since the lowest states are too close to rank with confidence. DFT often gives a metal weak moments that the real one lacks, so this one's may not be real."]}, "run_times": {"this_property": ["r²SCAN single point with band energies, 2 runs (5 atoms, 864 k-points, spin-polarised): 13 s (bands at 85 k-points) and 17 s (bands at 40 k-points) on 4 vCPUs.", "r²SCAN single point with band energies (5 atoms, 864 k-points, bands at 320 k-points, spin-polarised): 9 s on 16 vCPUs (AMD EPYC).", "BoltzTraP2, band interpolation and Boltzmann transport, 2 runs (5 atoms, 12 bands): 7 s (40 irreducible k-points) and 7 s (85 irreducible k-points) on 4 vCPUs (AMD EPYC).", "Together these used 5.3 vCPU-minutes."]}}